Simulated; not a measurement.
{"formula": "NaTaO3", "space_group": "Pm-3m", "property": "spin–orbit splittings at the band edges", "method": {"name": "r²SCAN with spin–orbit coupling", "program": "dft", "known_error": "In our tests on 11 semiconductors with no atom heavier than tellurium, r²SCAN's split-off energies were typically 5% under the measured ones (in Carrier and Wei, arXiv:cond-mat/0403409), while its gaps are usually too narrow, and its spin splittings have had only one test against measurement (Sakano et al., arXiv:1205.3005)."}, "notes": ["The bands, and so the gap, were made self-consistent with spin–orbit coupling, with no atom moved.", "The crystal has an inversion, which with time reversal keeps every level twofold, so no band's spins are split.", "The remaining notes are on the crystal's structure and ground state.", "A measured crystal that otherwise matches it is reported with a distortion to a lower symmetry, which the calculated one lacks.", "The gap in r²SCAN is typically 20 to 30% too narrow, by our tests.", "With spin–orbit coupling a gap in r²SCAN is usually too narrow, so it needn't be nearer the real one than the gap without."], "structure": {"cell": {"a": 3.945}, "sites": [["Na", "1a", 0, 0, 0], ["Ta", "1b", 0.5, 0.5, 0.5], ["O", "3c", 0, 0.5, 0.5]], "relaxed_in": "r²SCAN", "starting_structure": "a calculated one from the Materials Project"}, "values": {"r²SCAN_gap_without_the_coupling_eV": 2.81, "r²SCAN_gap_with_the_coupling_eV": 2.66, "valence_top_at": "R", "conduction_bottom_at": "Γ", "valence_split_off_energy_eV": 0.019, "valence_spin_splitting_meV": 0, "valence_spin_splitting_coefficient_α_eV_Å": 0, "conduction_split_off_energy_eV": 0.45, "conduction_spin_splitting_meV": 0, "conduction_spin_splitting_coefficient_α_eV_Å": 0}, "measured": ["Measured on NaTaO3 (orthorhombic, Pnma): band gap 4.1 eV (direct)."], "ground_state": {"method": "r²SCAN", "program": "dft", "energy_above_hull_meV_per_atom": 24, "magnetic_order": "none"}, "notes_on_the_results": {"notes": ["Without the coupling, the valence edge at R is a threefold level. With it, the edge there is fourfold, counting spins, and a twofold level lies 19 meV lower, which is the split-off energy.", "Without the coupling, the conduction edge at Γ is a threefold level. With it, the edge there is fourfold, counting spins, and a twofold level lies 447 meV higher, which is the split-off energy.", "The remaining notes are on the crystal's structure and ground state.", "The crystal lies 24 meV per atom above another structure of this formula, a measured one (COD 2310716) in space group Pnma."]}, "run_times": {"this_property": ["r²SCAN+SOC single point with band energies (5 atoms, 128 k-points, with a search for the band edges over many further k-points): 8 s on 4 vCPUs (AMD EPYC)."]}}